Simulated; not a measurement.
{"formula": "TeSO4", "space_group": "Cc", "property": "piezoelectric response", "method": {"name": "r²SCAN, from the Berry phases and stresses of strained cells, the Born charges and the vibrations at Γ, at 0 K", "program": "dft", "known_error": "In our tests of r²SCAN on three crystals like wurtzite, d₃₃ was 2 to 20% from the measured one, and a soft crystal's coefficients, or those whose electrons' and atoms' parts largely cancel, can be much further off."}, "notes": ["The coefficients are the independent ones of one domain, in Voigt's notation, with x along a and y in the plane of a and b. e is for a held strain, and d for a free crystal. Both change sign in the inverted crystal.", "The values leave out spin–orbit coupling.", "The remaining notes are on the crystal's structure and ground state.", "The gap in r²SCAN is typically 20 to 30% too narrow, by our tests.", "With spin–orbit coupling a gap in r²SCAN is usually too narrow, so it needn't be nearer the real one than the gap without."], "structure": {"cell": {"a": 7.761, "b": 12.311, "c": 4.414, "beta": 120.8}, "sites": [["Te", "4a", 0, 0.1126, 0], ["S", "4a", 0.0228, 0.3736, 0.2621], ["O", "4a", -0.0015, 0.2534, 0.3208], ["O", "4a", 0.2083, 0.368, 0.1815], ["O", "4a", 0.3569, 0.0963, 0.401], ["O", "4a", 0.4788, 0.451, 0.8715]], "relaxed_in": "r²SCAN", "starting_structure": "a calculated one from the Alexandria database"}, "values": {"largest_longitudinal_e_C_per_m2": 4.16, "largest_longitudinal_d_pC_per_N": 103, "largest_shear_d_pC_per_N": 178, "size_of_hydrostatic_d_pC_per_N": 51.8, "largest_longitudinal_g_mV_m_per_N": 290, "largest_thickness_coupling_k2_percent": 48.7, "largest_shear_thickness_coupling_k2_percent": 47.8, "largest_clamped_film_e31f_C_per_m2": 1.75, "largest_harvesting_figure_GPa": 11.6, "e_C_per_m2": {"e11": -2.3, "e12": -0.5, "e13": -1.52, "e15": -1.65, "e24": -0.13, "e26": -0.34, "e31": -0.97, "e32": -0.04, "e33": -0.17, "e35": -1.49}, "d_pC_per_N": {"d11": 19.5, "d12": -19.7, "d13": -51.1, "d15": -126, "d24": -13.6, "d26": -16.5, "d31": 30.1, "d32": -13.9, "d33": -23.8, "d35": -124}, "elastic_constants_GPa": {"C11": 64.1, "C12": 6.3, "C13": 20.8, "C22": 72.5, "C23": -0.7, "C33": 41.9, "C44": 20.5, "C55": 17.6, "C66": 28.2, "C15": 18.8, "C25": -6.1, "C35": -1.6, "C46": -9.3}}, "ground_state": {"method": "r²SCAN", "program": "dft", "energy_above_hull_meV_per_atom": 90, "magnetic_order": "none"}, "notes_on_the_results": {"notes": ["The longitudinal e is largest in size along (x, y, z) = (0.81, 0.00, 0.58), at −4.16 C/m². Of that, −0.01 comes from the electrons with the atoms held, and −4.15 from the atoms' shifts.", "A plate's most nearly longitudinal thickness vibration has a coupling k² of up to 48.7%, with the plate's normal along (x, y, z) = (0.81, 0.00, 0.59). Along it, the static permittivity with the cell held is 25.2, and the stiffness against stretching is 80 GPa. A shear thickness vibration's k² is up to 47.8%, with the normal along (x, y, z) = (−0.01, 0.00, 1.00). Its motion is along (x, y, z) = (1.00, 0.00, 0.07), with an e of 1.46 C/m² in size and a stiffness at zero field of 17.0 GPa. The static permittivity along that normal is 15.5.", "In a film that its substrate holds in the plane, the transverse coefficient e₃₁,f, which is the charge on its faces for a stretch in the plane, is up to 1.75 C/m² in size, with the film's normal along (x, y, z) = (0.72, 0.00, 0.69). With that normal, e₃₁,f is +1.75 C/m² for a stretch along (x, y, z) = (−0.69, 0.00, 0.72), against −0.70 for one across that. Of the +1.75, −0.66 comes from the electrons with the atoms held, and +2.41 from the atoms' shifts. The harvesting figure e₃₁,f²/ε is up to 11.6 GPa, with the normal along (x, y, z) = (−0.91, 0.00, 0.41), where e₃₁,f is 1.18 C/m² in size and the film's relative permittivity is 13.5.", "In size, the largest longitudinal d is 103 pC/N, along (x, y, z) = (0.59, 0.00, 0.80). The largest voltage coefficient g of a plate with electrodes on its faces, which is d over the free crystal's permittivity, both along its normal, is 290 mV m/N, along (x, y, z) = (−0.55, 0.00, 0.83). The largest shear coefficient of any cut is 178 pC/N in size, with the field along (x, y, z) = (0.94, 0.00, 0.34), and the shear in a plane that contains the field. The hydrostatic coefficient, which is the polarisation that an equal pressure on all sides gives, is 51.8 pC/N in size."]}, "run_times": {"this_property": ["r²SCAN DFPT Γ-point phonons, permittivity and Born charges with their ground state (12 atoms, 54 k-points, further k-points of its own for the field's response): 22 s on 16 vCPUs (AMD EPYC).", "r²SCAN single point with Berry-phase polarisation, 5 runs (12 atoms, 6×6×6 k-mesh): 19 to 28 s each on 4 vCPUs (AMD EPYC), summing to 2.0 min.", "r²SCAN single point with Berry-phase polarisation, 4 runs (12 atoms, 6×6×6 k-mesh): 12 to 15 s each on 16 vCPUs (AMD EPYC), summing to 53 s.", "Together these used 28 vCPU-minutes."]}}